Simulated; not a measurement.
{"material": "amorphous HfSiO₄ on Si", "family": "amorphous insulators on silicon, germanium and other cubic channels", "design": {"channel": "Si", "host": "Hf", "guest": "Si", "share": 0.5, "nitrogen": 0}, "what": "one cell of amorphous HfSiO₄", "formula": "Hf18O72Si18", "method": "Quenched from the melt with the learned potential PET-MAD, which also gave the vibrations, and relaxed with its cell in r²SCAN (our DFT code). The gap with vibrations is from one snapshot, so its difference from the gap at rest is noisy. A gap is at Γ. It passes over one filled level for every 20 anions, and up to as many empty ones that are spread over fewer than ten atoms. The optical permittivity is from r²SCAN in VASP.", "check_against_measurements": {"summary": "This method failed its check, against internal photoemission from one group on 12 channels and photoemission from seven groups on silicon. Between channels, a change in the insulator's conduction edge over the channel's valence edge was 0.68 eV off (root mean square), where 0.5 was allowed and predicting no change gives 0.70. A change of insulator was 0.69 eV off for electrons, against 0.64, and 0.87 for holes, against 0.92. Without silica, both were about twice as far off as predicting no change. Against internal photoemission, the conduction edges of insulators other than silica lay 0.5 eV too low on silicon, on average, and 0.5 eV too high on germanium. Barriers for holes were 0.7 eV too high on average, and Al₂O₃'s and HfO₂'s on silicon 0.9 to 2.3 eV too high. Nine of the alloy channels weren't compared, SiGe among them. The channel's gap, which the barrier for electrons subtracts, is unchecked, as are the density, the permittivity and the bonds.", "properties": {}}, "caveats": ["By our own rule, a cell is partly crystallised if its cations' strongest Bragg peak is over half a perfect crystal's. Glassy ones have 0.15 to 0.4 of it, and some lie between.", "The hybrid's gaps of these glasses can miss those of real films by about 2 eV either way. Silica's is 9.9 eV against a measured 8.9 (Afanas'ev and Stesmans, 2000)."], "quench_ps": 13.8, "partly_crystallised": false, "density_g_cm3": 5.013, "optical_permittivity_zz": 2.86, "gap_ev": {"r2scan": 5.239, "hse06": 6.382, "dielectric_dependent_pbe0": 8.149, "dielectric_dependent_pbe0_with_vibrations": 8.159}, "cations": {"Hf": {"anions_around": 5.833, "median_bond_angstrom": 2.083}, "Si": {"anions_around": 4.0, "median_bond_angstrom": 1.623}}, "largest_force_left_ev_angstrom": 0.04, "structure_from_learned_potential": {"lattice_angstrom": [[11.715, 0.0, 0.0], [0.0, 11.715, 0.0], [0.0, 0.0, 11.715]], "sites_fractional": [["Si", 0.7747, 0.3859, 0.4431], ["O", 0.7746, 0.3145, 0.5586], ["O", 0.5317, 0.5741, 0.2897], ["Si", 0.1816, 0.4853, 0.1832], ["Hf", 0.7409, 0.853, 0.5303], ["Si", 0.9222, 0.7272, 0.9353], ["O", 0.8564, 0.1499, 0.1984], ["Si", 0.2938, 0.8432, 0.2239], ["Hf", 0.4791, 0.0251, 0.2433], ["O", 0.338, 0.1109, 0.2903], ["Hf", 0.0054, 0.3975, 0.9709], ["O", 0.1216, 0.7389, 0.4556], ["O", 0.5924, 0.8442, 0.6136], ["Hf", 0.2321, 0.2365, 0.2337], ["Hf", 0.7488, 0.1708, 0.638], ["Hf", 0.6015, 0.9195, 0.7609], ["Si", 0.7388, 0.5869, 0.5707], ["O", 0.6465, 0.3878, 0.3824], ["Hf", 0.7117, 0.5058, 0.0413], ["O", 0.3359, 0.2882, 0.108], ["O", 0.8063, 0.5167, 0.4698], ["O", 0.3003, 0.537, 0.1438], ["O", 0.6848, 0.0439, 0.5183], ["Si", 0.571, 0.1146, 0.4767], ["O", 0.8383, 0.3123, 0.3472], ["O", 0.7099, 0.8802, 0.0548], ["Hf", 0.3057, 0.7189, 0.8529], ["O", 0.7917, 0.6892, 0.9684], ["O", 0.3874, 0.7386, 0.25], ["O", 0.383, 0.6517, 0.7195], ["O", 0.1804, 0.6256, 0.9123], ["O", 0.0881, 0.181, 0.1796], ["O", 0.7134, 0.3729, 0.1437], ["O", 0.3997, 0.7131, 0.9885], ["Si", 0.6674, 0.0105, 0.0397], ["O", 0.609, 0.7917, 0.8749], ["O", 0.4367, 0.4359, 0.4438], ["O", 0.1467, 0.6582, 0.703], ["O", 0.8994, 0.0669, 0.8273], ["Hf", 0.4409, 0.6218, 0.1205], ["O", 0.5715, 0.2114, 0.5783], ["O", 0.3693, 0.9326, 0.1506], ["O", 0.2667, 0.8755, 0.7986], ["O", 0.268, 0.076, 0.6451], ["Si", 0.9012, 0.9362, 0.779], ["O", 0.3298, 0.3052, 0.6093], ["O", 0.2101, 0.4037, 0.2975], ["O", 0.4966, 0.906, 0.3518], ["O", 0.0917, 0.585, 0.2089], ["Hf", 0.5954, 0.1916, 0.8886], ["O", 0.4008, 0.6876, 0.4935], ["O", 0.2171, 0.2169, 0.4198], ["Hf", 0.266, 0.0473, 0.4524], ["O", 0.7573, 0.1086, 0.9881], ["O", 0.437, 0.0762, 0.4967], ["Si", 0.6603, 0.4297, 0.7588], ["O", 0.9702, 0.0472, 0.0445], ["O", 0.0675, 0.4566, 0.8245], ["O", 0.7816, 0.9105, 0.7145], ["O", 0.5473, 0.2499, 0.0435], ["O", 0.5026, 0.4674, 0.0625], ["O", 0.0033, 0.7177, 0.044], ["Hf", 0.5197, 0.7362, 0.384], ["O", 0.8788, 0.4874, 0.0208], ["O", 0.4871, 0.3493, 0.2461], ["O", 0.6022, 0.5992, 0.5318], ["O", 0.911, 0.9114, 0.4838], ["O", 0.6971, 0.2932, 0.7735], ["Si", 0.0904, 0.5928, 0.8109], ["Si", 0.6738, 0.7619, 0.9907], ["Si", 0.9805, 0.0025, 0.5682], ["Si", 0.8951, 0.1186, 0.9546], ["O", 0.0049, 0.9327, 0.6871], ["O", 0.0115, 0.9949, 0.2649], ["Hf", 0.2758, 0.3786, 0.4723], ["Si", 0.3125, 0.9488, 0.6914], ["O", 0.9653, 0.6481, 0.8333], ["Hf", 0.7249, 0.24, 0.2437], ["O", 0.5898, 0.1525, 0.3457], ["Hf", 0.046, 0.8691, 0.3725], ["O", 0.9332, 0.2494, 0.9478], ["O", 0.1228, 0.3992, 0.0926], ["O", 0.6811, 0.7818, 0.3933], ["Hf", 0.4494, 0.5484, 0.6006], ["O", 0.7454, 0.5114, 0.6877], ["O", 0.5346, 0.4439, 0.7034], ["Hf", 0.236, 0.7049, 0.5642], ["O", 0.6527, 0.0861, 0.7566], ["O", 0.6289, 0.0598, 0.1612], ["O", 0.0974, 0.0115, 0.4933], ["O", 0.9798, 0.7657, 0.2599], ["O", 0.4426, 0.9898, 0.7247], ["O", 0.6622, 0.4678, 0.8914], ["O", 0.9181, 0.8567, 0.8892], ["Si", 0.5286, 0.4433, 0.3385], ["O", 0.4513, 0.2208, 0.8194], ["O", 0.5692, 0.0212, 0.9434], ["O", 0.2632, 0.5261, 0.5508], ["Si", 0.4643, 0.3403, 0.1065], ["Si", 0.9809, 0.0925, 0.1776], ["Hf", 0.4175, 0.1755, 0.664], ["O", 0.9043, 0.1122, 0.5948], ["O", 0.2345, 0.9085, 0.3368], ["O", 0.1842, 0.7863, 0.1592], ["O", 0.6179, 0.6649, 0.0756], ["O", 0.2899, 0.8774, 0.5744], ["O", 0.7995, 0.7064, 0.5887], ["Si", 0.064, 0.7136, 0.1669]]}, "structure_after_r2scan": {"lattice_angstrom": [[11.453, -0.034, 0.007], [-0.034, 11.771, 0.268], [0.007, 0.268, 11.971]], "sites_fractional": [["Si", 0.7845, 0.3942, 0.4454], ["O", 0.7853, 0.317, 0.5576], ["O", 0.5334, 0.5738, 0.288], ["Si", 0.1749, 0.4856, 0.1876], ["Hf", 0.7355, 0.8553, 0.5351], ["Si", 0.9264, 0.7263, 0.9352], ["O", 0.8521, 0.166, 0.196], ["Si", 0.2907, 0.8444, 0.223], ["Hf", 0.4778, 0.0234, 0.247], ["O", 0.3344, 0.1082, 0.2916], ["Hf", 0.0071, 0.3928, 0.9736], ["O", 0.1113, 0.738, 0.4643], ["O", 0.5904, 0.8457, 0.6241], ["Hf", 0.2291, 0.2383, 0.2401], ["Hf", 0.7517, 0.1733, 0.6389], ["Hf", 0.6025, 0.9224, 0.7625], ["Si", 0.7412, 0.5876, 0.5703], ["O", 0.6527, 0.391, 0.3859], ["Hf", 0.7101, 0.5104, 0.032], ["O", 0.3389, 0.2928, 0.119], ["O", 0.8126, 0.5241, 0.4717], ["O", 0.2968, 0.538, 0.1477], ["O", 0.6888, 0.046, 0.5225], ["Si", 0.5763, 0.1181, 0.4744], ["O", 0.8519, 0.3299, 0.3488], ["O", 0.7153, 0.8787, 0.0441], ["Hf", 0.3128, 0.7107, 0.8465], ["O", 0.7906, 0.6881, 0.9619], ["O", 0.3879, 0.7393, 0.2461], ["O", 0.3875, 0.6425, 0.7153], ["O", 0.1846, 0.6197, 0.9115], ["O", 0.088, 0.175, 0.1828], ["O", 0.7169, 0.3868, 0.1463], ["O", 0.3989, 0.7113, 0.9855], ["Si", 0.6629, 0.0061, 0.0366], ["O", 0.6036, 0.7921, 0.8752], ["O", 0.4331, 0.4318, 0.4363], ["O", 0.1496, 0.6527, 0.7048], ["O", 0.9066, 0.0672, 0.8324], ["Hf", 0.4388, 0.6241, 0.1209], ["O", 0.5759, 0.2152, 0.5697], ["O", 0.3673, 0.9384, 0.1527], ["O", 0.2649, 0.8648, 0.7889], ["O", 0.2666, 0.0725, 0.6371], ["Si", 0.9079, 0.9407, 0.7811], ["O", 0.333, 0.3044, 0.606], ["O", 0.2039, 0.403, 0.3011], ["O", 0.4811, 0.902, 0.3567], ["O", 0.0852, 0.5848, 0.213], ["Hf", 0.5901, 0.1915, 0.8875], ["O", 0.3988, 0.6849, 0.4912], ["O", 0.2217, 0.2151, 0.4203], ["Hf", 0.2694, 0.0405, 0.4497], ["O", 0.7538, 0.1066, 0.9847], ["O", 0.4415, 0.0761, 0.4959], ["Si", 0.6631, 0.4277, 0.7588], ["O", 0.9634, 0.046, 0.0539], ["O", 0.0683, 0.4536, 0.828], ["O", 0.7844, 0.917, 0.7198], ["O", 0.5489, 0.2559, 0.0383], ["O", 0.5041, 0.4725, 0.0638], ["O", 0.0004, 0.7157, 0.0476], ["Hf", 0.517, 0.7318, 0.3805], ["O", 0.8802, 0.4861, 0.011], ["O", 0.5039, 0.3478, 0.2445], ["O", 0.6022, 0.5957, 0.5299], ["O", 0.9086, 0.9115, 0.4923], ["O", 0.7009, 0.2923, 0.7738], ["Si", 0.0922, 0.5891, 0.8136], ["Si", 0.6736, 0.7628, 0.9874], ["Si", 0.9825, 0.0027, 0.5675], ["Si", 0.8952, 0.1163, 0.9561], ["O", 0.0116, 0.9381, 0.6885], ["O", 0.9873, 0.997, 0.2739], ["Hf", 0.2687, 0.3773, 0.4727], ["Si", 0.3105, 0.9449, 0.6849], ["O", 0.9686, 0.6493, 0.8373], ["Hf", 0.731, 0.261, 0.2541], ["O", 0.5985, 0.1516, 0.3433], ["Hf", 0.0381, 0.868, 0.3744], ["O", 0.9352, 0.2465, 0.9483], ["O", 0.118, 0.3997, 0.1008], ["O", 0.6762, 0.791, 0.4002], ["Hf", 0.4463, 0.5404, 0.5993], ["O", 0.7507, 0.5085, 0.6853], ["O", 0.535, 0.4384, 0.7026], ["Hf", 0.2338, 0.7017, 0.5641], ["O", 0.646, 0.0913, 0.7542], ["O", 0.6231, 0.0404, 0.1571], ["O", 0.0977, 0.0101, 0.4876], ["O", 0.9801, 0.7683, 0.2602], ["O", 0.4403, 0.9886, 0.7228], ["O", 0.6611, 0.4656, 0.887], ["O", 0.9273, 0.8565, 0.8885], ["Si", 0.5309, 0.4423, 0.3368], ["O", 0.4454, 0.2159, 0.8131], ["O", 0.5632, 0.0211, 0.9415], ["O", 0.2599, 0.5233, 0.5491], ["Si", 0.4708, 0.3427, 0.1083], ["Si", 0.9721, 0.0948, 0.1809], ["Hf", 0.4206, 0.1717, 0.6604], ["O", 0.9079, 0.1127, 0.5933], ["O", 0.2254, 0.9027, 0.3325], ["O", 0.1846, 0.7859, 0.1557], ["O", 0.6184, 0.6664, 0.0751], ["O", 0.2912, 0.8768, 0.5701], ["O", 0.7986, 0.708, 0.5903], ["Si", 0.0614, 0.7148, 0.1686]]}, "run_times": ["r²SCAN and HSE06 on the channel's crystal in our DFT code (8 atoms): 26 s on 16 vCPUs (Intel Xeon).", "melt, quench and vibrations of the glass with PET-MAD, 6 runs (108 atoms): 848 to 2,033 s each on 4 vCPUs (AMD EPYC, Intel Xeon).", "r²SCAN relaxation of the glass in our DFT code, 6 runs (108 atoms): 125 to 521 s each on 16 vCPUs (AMD EPYC, Intel Xeon).", "levels of the glass in our DFT code, once with HSE06 and twice with dielectric-dependent PBE0, 6 runs (108 atoms): 339 to 556 s each on 16 vCPUs (AMD EPYC).", "melt and quench of the insulator on the channel with PET-MAD, 10 runs (224 atoms): 469 to 1,367 s each on 16 vCPUs (AMD EPYC, Intel Xeon).", "r²SCAN relaxation of the stack in our DFT code, 10 runs (224 atoms): 156 to 368 s each on 16 vCPUs (AMD EPYC, Intel Xeon)."]}